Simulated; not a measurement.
{"formula": "Ba4AgF10", "space_group": "R-3m", "property": "magnetic ground state among collinear orders", "method": {"name": "r²SCAN", "program": "dft", "known_error": "On insulators without a U in our tests, it told rightly whether a magnet has a net moment or is an antiferromagnet in 124 of 135, missed measured ordered moments by 0.4 μB on average, and gave an order to 9 of 22 that really have none. Its competing phases and elements may have used one too. Put on one zero, their energies agreed within 0.13 meV per atom in nine of ten, but about one magnetic run in fifty ended in another state."}, "notes": ["The moments are spins alone, and a site's is that within a sphere whose radius is about 0.4 of its atom's shortest bond.", "A label such as F1 counts that element's sites, in the structure's order."], "caution": "Some of these results are doubtful; see the notes after them.", "structure": {"cell": {"a": 4.363, "c": 50.384}, "sites": [["Ag", "3a", 0, 0, 0], ["Ba", "6c", 0, 0, 0.2023], ["Ba", "6c", 0, 0, 0.3928], ["F", "6c", 0, 0, 0.0414], ["F", "6c", 0, 0, 0.149], ["F", "6c", 0, 0, 0.2559], ["F", "6c", 0, 0, 0.3427], ["F", "6c", 0, 0, 0.4466]], "relaxed_in": "r²SCAN", "starting_structure": "a calculated one from the Alexandria database"}, "values": {"magnetic_order": "ferromagnetic", "kind_of_order_is_decided_in_this_method": false, "net_moment_μB_per_formula_unit": 1.0, "magnetisation_T": 0.042, "site_moments_μB": {"Ag": 0.57, "F1": 0.1, "F4": 0.09}, "list_of_orders": [{"order": "spins opposed in none of the Ag–Ag pairs at 4.36 Å and all at 16.98 Å", "energy_meV_per_magnetic_atom": 0.0}, {"order": "parallel spins", "energy_meV_per_magnetic_atom": 0}, {"order": "spins opposed in 2/3 of the Ag–Ag pairs at 4.36 Å and 1/3 at 16.98 Å", "energy_meV_per_magnetic_atom": 0.5}, {"order": "spins opposed in 2/3 of the Ag–Ag pairs at 4.36 Å and 2/3 at 16.98 Å", "energy_meV_per_magnetic_atom": 0.5}]}, "ground_state": {"method": "r²SCAN", "program": "dft", "energy_above_hull_meV_per_atom": 55}, "notes_on_the_results": {"notes": ["By their coarse meshes of k-points, the list's energies can be several meV off.", "The lowest orders that were compared lie within 1 meV per magnetic atom of each other, so in this method the crystal would order only below about 10 K, if at all, unless other pairs of spins couple more strongly.", "The magnetic order is undecided, since the lowest states are too close to rank with confidence. One of them has opposed spins and no net moment, and the values are for another.", "This is the lowest state found from five collinear starts. The list's distances and energies, per Ag, are from rougher runs with fewer k-points, on the structure relaxed from parallel spins. With the full k-points, and relaxed only where that promised a gain, the best other state lies within 0.1 meV per Ag of it. The list leaves out the state without moments, which lies at +260.", "Without a U, the gap in r²SCAN of a compound with moments on an open d shell can be several times too narrow."]}}